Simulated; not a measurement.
{"formula": "CuGaS2", "space_group": "I-42d", "property": "point defect", "of": {"defect": "Si on Ga's site"}, "method": {"name": "r²SCAN supercell at one k-point, searched from several starting structures in PBEsol, corrected for its size, and set against HSE06's band edges", "program": "VASP 6.6.1, with our DFT code for the band edges and the permittivity, and pydefect 0.10.1 for the correction", "known_error": "Twenty donors' levels were 0.15 eV from measured ones on average, but the seven deeper than 0.1 eV were 0.4 off and the worst 1.4; formation energies were 0.5 eV off for Schottky and Frenkel pairs, nearly all in halides, and a like calculation of neutral oxygen vacancies was 0.8 eV off."}, "notes": ["Charges from +1 to −1 were calculated, in a supercell of 48 atoms whose images lie 9.9 Å apart. There, at one mean-value k-point, away from Γ, VASP relaxed nine defect structures with PBEsol, and then, with r²SCAN, the best at each charge that the defect held. A relaxation stops, often at its first step in the second functional, once it is predicted to gain under 4 meV more in the first or 8 meV in the second, and that gain is counted. One that runs out of steps may have up to 50 meV left. The size correction (after Kumagai and Oba) uses a static permittivity of 9.5 to 10.2 by axis.", "The remaining notes are on the crystal's structure and ground state.", "r²SCAN puts Cu's and Ag's filled d levels too high, so such a compound's gap is typically 0.6 to 1.1 eV too narrow, and can close."], "caution": "Some of these results are doubtful; see the notes after them.", "structure": {"cell": {"a": 5.319, "c": 10.511}, "sites": [["Cu", "4a", 0, 0, 0], ["Ga", "4b", 0, 0, 0.5], ["S", "8d", 0.25, 0.25, 0.125]], "relaxed_in": "r²SCAN", "starting_structure": "a measured one from the Crystallography Open Database"}, "values": {"host_band_gap_eV": 2.15, "stable_charges": [1, -1], "further_charges_may_be_stable": true, "transition_levels": [{"charges": "+1/-1", "above_valence_band_eV": 2.12, "below_conduction_band_eV": 0.03}], "formation_energy_with_fermi_level_at_valence_band_top_eV": {"+1": -0.45, "-1": 3.78}, "formation_energy_with_fermi_level_in_mid_gap_eV": 0.62, "growth_for_these_energies": {"favours_the_defect": "most", "chemical_potentials_from_elements_at_0_K_eV": {"Si": -0.28, "Ga": -0.82}, "in_equilibrium_with": ["solid Cu₄Si from our own calculations", "solid SiS₂ from the Materials Project", "solid Cu₅Si₂S₇ (structure by analogy)"]}}, "ground_state": {"method": "r²SCAN", "program": "our DFT code", "energy_above_hull_meV_per_atom": 0, "magnetic_order": "none"}, "notes_on_the_results": {"notes": ["Aligned by the mean electrostatic potential, HSE06's valence-band top lies 0.71 eV below r²SCAN's, and its conduction-band bottom 0.18 eV above r²SCAN's, whose gap is 1.25 eV with the supercell's settings. Unless it is said below, a deep level stays put while those edges move, so its depth changes by that edge's shift.", "The level (+1/−1) is where those two charges cross, but the charge 0 may be stable between them, since the search for a trapped electron found only one that has at most a quarter of its orbital on any one atom, and whose depth this method can't give. The charge of −1 may not be stable at all, since the state at a charge of 0 may lie lower.", "At a charge of +1, it has 4 S at 2.17 Å, where Ga had 4 S at 2.29 Å. At a charge of −1, it has 3 S at 2.28 to 2.33 Å, 2 Cu at 2.61 to 2.69 Å and 1 Ga at 2.77 Å, where Ga had 4 S at 2.29 Å, and lies 1.4 Å off the site.", "These further numbers aren't settled. By r²SCAN's own states, at +1, 0 and −1, (+1/0) lies 0.08 eV inside the conduction band. At a charge of 0 the search for a trapped electron found one that is bound by 0.00 eV, but only 24% of it lies on its leading atom. The distortion that traps the electron costs 0.65 eV, so that its light would peak at 1.49 eV.", "With the Fermi level less than 0.45 eV above the valence-band top its energy is below zero, so it would form until it had pushed the Fermi level back.", "The level (+1/−1) lies so near the conduction-band bottom that the charge −1 may not be stable. Only the nearest neighbours are listed, so longer bonds may be left out."]}, "run_times": {"this_property": ["Our DFT code, r²SCAN single point (8 atoms, 75 k-points): 6 s on 4 vCPUs (AMD EPYC).", "Our DFT code, HSE06 single point (8 atoms, 5×5×5 k-mesh): 29 s on 16 vCPUs (AMD EPYC).", "Our DFT code, r²SCAN single point with band energies (8 atoms, 147 k-points, bands at 4 k-points): 5 s on 4 vCPUs (AMD EPYC).", "Our DFT code, r²SCAN DFPT Γ-point phonons, permittivity and Born charges with their ground state (8 atoms, 147 k-points, 147-point k-mesh for the density and further k-points of its own for the field's response): 31 s on 16 vCPUs (AMD EPYC).", "pydefect, finite-size charge corrections, 15 runs: 2 to 3 s each on 4 vCPUs (AMD EPYC), summing to 40 s.", "Its runs, timed or not, include those on the perfect crystal, and any on an element, but not those behind its hull of competing phases."]}}